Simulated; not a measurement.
{"formula": "KLuCr2O8", "space_group": "P-3m1", "property": "relaxed structure and formation energy", "method": {"name": "r²SCAN", "program": "dft", "known_error": "On oxides and halides in our tests, it missed measured formation enthalpies by 0.07 eV per atom and volumes by 1% on average. Its competing phases and elements may have used any of our builds. Put on one zero, their energies agreed within 0.13 meV per atom in nine of ten, but about one magnetic run in fifty ended in another state."}, "notes": ["A learned potential took the relaxation's first steps, and DFT finished it. No distortion of lower symmetry was looked for, except any that an order of spins or orbitals brings, so the crystal may be unstable against one.", "The hull is built from a list of measured and predicted phases of these elements, in the same method. Most of those were relaxed by a learned potential and then loosely by DFT, which in a few left the potential's cell as it was.", "In our tests the cohesive energies of 22 transition metals missed by 0.4 eV per atom on average, and a compound carries its elements' errors in proportion.", "A label such as O1 counts that element's sites, in the structure's order.", "Our list of phases has no other structure of this formula, so none was compared.", "In a chromate or an alkali metal's vanadate, the gap in r²SCAN can be too wide, as four were by 15 to 23% in our tests."], "structure": {"cell": {"a": 5.651, "c": 7.383}, "sites": [["K", "1a", 0, 0, 0], ["Lu", "1b", 0, 0, 0.5], ["Cr", "2d", "1/3", "2/3", 0.2412], ["O", "2d", "1/3", "2/3", 0.0256], ["O", "6i", 0.1737, 0.8263, 0.3148]], "relaxed_in": "r²SCAN", "before_relaxation": {"source": "a guess, made by putting other elements into a known structure and scaling its cell", "space_group": "P-3m1", "cell": {"a": 5.778, "c": 7.627}, "sites": [["K", "1a", 0, 0, 0], ["Lu", "1b", 0, 0, 0.5], ["Cr", "2d", "1/3", "2/3", 0.2613], ["O", "2d", "1/3", "2/3", 0.0405], ["O", "6i", 0.168, 0.832, 0.3336]]}}, "values": {"formation_energy_eV_per_atom": -2.387, "energy_above_hull_meV_per_atom": 0, "cohesive_energy_eV_per_atom": 5.29, "band_gap_eV": 2.89, "gap_is_direct": true, "least_direct_gap_eV": 2.89, "density_g_per_cm3": 3.63, "volume_Å3_per_atom": 17.02, "magnetic_order": "none", "dimensions_of_bonding": 3, "is_polar": false, "nearest_neighbours_Å": {"Cr–O": 1.59, "Lu–O": 2.18, "K–O": 2.88}, "neighbours": {"K": "12 O (6 at 2.88 and 6 at 3.27 Å)", "Lu": "6 O at 2.18 Å [LuO₆ octahedron, angles 85 to 95°]", "Cr": "4 O (1 at 1.59 and 3 at 1.65 Å) [CrO₄ tetrahedron]", "O1": "1 Cr at 1.59 Å and 3 K at 3.27 Å", "O2": "1 Cr at 1.65 Å, 1 Lu at 2.18 Å and 1 K at 2.88 Å"}, "shortest_distances_of_other_pairs_Å": {"K–Lu": 3.69, "K–Cr": 3.72, "Lu–Cr": 3.78}, "lowest_mixture_of_other_formulas": [{"formula": "Lu2Cr3O12", "space_group": "Fddd", "share_of_atoms": 0.708, "formation_energy_eV_per_atom": -2.441, "structure_is_by_analogy": true}, {"formula": "K2CrO4", "space_group": "Pnma", "share_of_atoms": 0.292, "formation_energy_eV_per_atom": -2.149, "structure_is_from": "the Materials Project"}], "energy_above_that_mixture_meV_per_atom": -31}, "notes_on_the_results": {"notes": ["Through its 6 O, Lu shares corners with 6 Cr. Through its 4 O, Cr shares corners with 3 Lu. That count leaves out K.", "The formation energy is relative to bcc K, hcp Lu (ferromagnetic in r²SCAN, unlike the real metal; the moments lower that metal by about 25 meV per Lu atom), antiferromagnetic bcc Cr and O₂ molecules.", "No moments survive from a start with parallel spins.", "The band gap is direct, at Γ."]}, "run_times": {"relaxation_and_ground_state": ["The learned potential PET-OMat, first guess at the structure, which DFT may not use (12 atoms): 9 s on 4 vCPUs (AMD EPYC).", "r²SCAN single point, 2 runs (12 atoms): 14 s (240 k-points) and 16 s (48 k-points, spin-polarised) on 4 vCPUs (Intel Xeon).", "r²SCAN relaxation (12 atoms, 48 k-points, 7 steps): 23 s on 4 vCPUs (Intel Xeon).", "r²SCAN single point with band energies, 2 runs (12 atoms, 48 k-points): 5 s (bands at 8 k-points) and 12 s (bands at 38 k-points) on 4 vCPUs.", "Together these used 5.3 vCPU-minutes."]}}